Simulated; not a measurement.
{"formula": "YMn6Co6", "space_group": "Immm", "property": "magnetocrystalline anisotropy and orbital moments", "method": {"name": "r²SCAN with spin–orbit coupling, in the projected form, by second variation, summed by tetrahedra, without the spins' canting", "program": "dft", "known_error": "On 20 ferromagnetic metals in our tests, given their measured structures and orders, it had the measured easy direction for 16 and the anisotropy constant within a factor of two for 10, but another order can reverse its sign. r²SCAN has no unique form for spins that can tilt. On 60 random magnets with small cells, in the DFT code but with smearing, older PAW data and coarser k-meshes, the spin–orbit part in its multicollinear form, which we trust less, differed from the projected form's by a median of 21%, and had the other sign for 6."}, "notes": ["These values belong to the calculated collinear order, which may well not be the real one, and another order would have others.", "The anisotropy field is 2K/M, the magnetic hardness is √(K/μ₀M²), and the bound on the energy product is for a coercivity as large as that field.", "The anisotropy is for 0 K, and includes the dipolar energy. We haven't tested the orbital moments against measurements.", "The remaining notes are on the crystal's structure and ground state.", "r²SCAN puts the magnetic metals Cr, Fe and Co too low in energy beside many of their compounds, so one that has been made can seem unstable, most of all where that element is among its competing phases.", "r²SCAN can give a metal moments that are too large, or that the real one lacks, and can choose the wrong order.", "r²SCAN's large moments on Mn made several metals' volumes over 5% too large in our tests."], "values": {"anisotropy_constant_MJ_per_m3": 0.18, "anisotropy_energy_meV_per_magnetic_atom": 0.016, "easy_axis": "c", "hard_axis": "b", "direction_is_clear_of_the_k_point_error": true, "anisotropy_field_T": 0.47, "magnetic_hardness_parameter": 0.5, "bound_on_the_energy_product_kJ_per_m3": 182, "spin_magnetisation_T": 0.96, "orbital_moments_μB": {"spins along c": {"Y": -0.013, "Mn1": 0.013, "Mn2": 0.015, "Mn3": 0.01, "Co1": 0.075, "Co2": 0.059}, "spins along a": {"Y": -0.009, "Mn1": 0.009, "Mn2": 0.016, "Mn3": 0.01, "Co1": 0.069, "Co2": 0.058}}}, "structure": {"cell": {"a": 4.753, "b": 8.742, "c": 8.446}, "sites": [["Y", "2a", 0, 0, 0], ["Mn", "4g", 0, 0.3483, 0], ["Mn", "4i", 0, 0, 0.3493], ["Mn", "4j", 0.5, 0, 0.222], ["Co", "4h", 0, 0.2764, 0.5], ["Co", "8k", 0.25, 0.25, 0.25]], "relaxed_in": "r²SCAN", "starting_structure": "a calculated one from the Materials Project"}, "ground_state": {"method": "r²SCAN", "program": "dft", "energy_above_hull_meV_per_atom": 119, "magnetic_order": "ferrimagnetic"}, "notes_on_the_results": {"notes": ["In the calculated order, spins are parallel out to 2.43 Å, and opposed in all of the Co2–Mn3 pairs at 2.50 Å and in none of the Mn2–Mn2 pairs at 2.55 Å. An element's sites are numbered as they come in the structure. The real crystal's pattern can be another.", "Spin–orbit coupling is added to the collinear state by second variation. In r²SCAN the spin moments within atomic spheres are Y −0.18, Mn1 3.50, Mn2 3.46, Mn3 −3.72, Co1 1.66, Co2 1.49 μB. The magnetic atoms are taken to be those of Mn1, Mn2, Mn3, Co1 and Co2.", "The easiest direction is c. Spins along a cost 0.0165 meV per magnetic atom more, and along b, the hardest, 0.0432. The barrier between the first two is K = 0.181 MJ/m³, to within about 0.016 from the k-points and how they are summed.", "In meV per magnetic atom, the energy along a less that along c is made of +0.0257 from spin–orbit coupling in second variation with smearing, +0.0008 from removing the smearing and −0.0100 from the dipolar fields between the atoms (without a sample's shape). Half the change in each element's spin–orbit energy is Y +0.0047, Mn +0.0151, Co +0.0055. That splits what two elements cause together equally between them, and would add up to the first part if second order were exact.", "Orbital moments are means over a site's atoms, projected on orthogonalised (Löwdin) atomic orbitals, in second variation, and positive where parallel to the atom's spin.", "The dipolar part is summed over the spin density of the run without spin–orbit coupling. It leaves out each atom's field on itself, taking an atom to be all the points that lie nearest to it. With touching spheres as the atoms, it would be −0.0096 meV per magnetic atom, in place of −0.0100.", "In its projected form, r²SCAN sees the spin density only along the direction that is being tested, so a tilt of the spins away from that direction has no exchange field. Symmetry lets the spins cant when they lie along some of these directions. The projected form leaves out the energy of that canting, which can exceed the whole anisotropy, and reverse its sign.", "The finest k-mesh has 2,592 points. The directions' energies are summed on it by tetrahedra, which have no smearing but converge more slowly with the k-mesh. The density, the spin and orbital moments and the elements' shares have a Gaussian smearing of 0.1 eV. The PAW data and the cutoff, of 561 eV, are the defaults of the DFT code."]}, "run_times": {"this_property": ["r²SCAN single point (13 atoms, 324 k-points, spin-polarised): 34 s on 8 vCPUs (Intel Xeon).", "NumPy and SciPy, dipolar sum over the spin density: 5 s on 8 vCPUs (Intel Xeon).", "r²SCAN single point with force-theorem magnetic anisotropy, continued from the converged state (13 atoms, 324 k-points, 2,592-point k-mesh for the non-self-consistent bands, spin-polarised): 7.3 min on 8 vCPUs (Intel Xeon).", "Together these used 63 vCPU-minutes."]}}